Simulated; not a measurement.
{"property": "capture of carriers at a defect's level", "host": "crystalline InGaZnO₄, with Ga and Zn ordered in rows", "formula": "InGaZnO4", "space_group": "P2/m", "defect": "Ga on a site of Zn next to a vacancy of In", "symbol": "Ga_Zn–v_In", "level": "(0/-1)", "lies_on": "site 2 of In's 2 kinds (6 O at a mean 2.19 Å in the crystal)", "series": ["Capture at the levels of Ga_Zn–v_In in crystalline InGaZnO₄, with Ga and Zn ordered in rows", "Capture at the (0/-1) level of Ga_Zn in crystalline InGaZnO₄, with Ga and Zn ordered in rows, alone and with a neighbouring defect", "Capture at the (0/-1) level of v_In in crystalline InGaZnO₄, with Ga and Zn ordered in rows, alone and with a neighbouring defect"], "method": "Every value is calculated by DFT, and not measured, in our plane-wave PAW DFT code. Each is under its method's name: the screened hybrid HSE06; DD-r²SCAN, which is r²SCAN with a share of 1/ε∞ = 0.247 of unscreened exact exchange; the middle-range hybrid HISS; or plain r²SCAN, whose gap is too narrow. The cell has 168 sites, on r²SCAN's lattice, with one mean-value k-point and smooth cutoffs centred on 510 eV (HSE06 and HISS) and 540 eV (DD-r²SCAN and r²SCAN). Each charge's start came from a search of many sites, shapes and spins in r²SCAN and HSE06, on an earlier build. HSE06 relaxed those starts. To find two states that a downhill path joins, one charge's structure is then given the other charge and relaxed. Each method relaxed both states at those spins, and followed each along the line through the minima, with closed shells kept unpolarised. Lower electronic states were searched for at both minima's structures, and not at the other points. The points take a looser SCF tolerance than the default, which moved a test's energy by under 0.2 meV. Where the carrier leaves its orbital on the defect, the difference of the two curves is extended as a straight line. Levels have Kumagai and Oba's correction (Phys. Rev. B 89, 195205), and count from that method's own band edges. The ions beyond the cell are added, as a second vibration that a point charge displaces, to the relaxation energies, Huang–Rhys factors, light, barriers and cross-sections. Cross-sections follow Alkauskas, Yan and Van de Walle (Phys. Rev. B 90, 075202), on each method's anharmonic curves. All take HSE06's electron–phonon coupling with the bands within 26 meV of the edge, uncorrected for the cell's charge, and a point charge's Sommerfeld factor at HSE06's harmonic mean mass. That analysis is by our own code. There is no spin–orbit coupling, dispersion term, vibrational entropy or narrowing of the gap by vibrations.", "lab_check": {"result": "This kind missed most of the marks that were set before it was compared with measurements. Only its levels passed. The figures are HSE06's, mostly for Si, Ge and GaN, and no gate oxide or silicon nitride was checked.", "levels": "Passed in HSE06 and DD-r²SCAN, and missed in the other two. 55 of 57 were found, and missed by 0.13 eV on average (10% of the gap), and by up to 0.67. DD-r²SCAN's missed by 0.13, HISS's by 0.18 and r²SCAN's by 0.28. Differences within a host missed by 0.14 eV, which is 90% of their mean size, though those over 0.2 eV had the right sign in 93% of pairs. The only three in oxides (Ga₂O₃ and ZnO) were all about 0.4 eV too shallow (34 to 71% of their depth). HSE06's gaps of GaN and AlN are 8% too narrow, and the other hybrids' 5 to 16% too wide. Oxides' gaps may be further off.", "relaxation_energies": "Missed. 20 were too large by 0.17 eV on average (53% of the measured mean), as an offset and not a factor, and the other hybrids' were larger still. In GaN about 0.07 eV of that comes from how the measured ones are defined. Changes within a host were good to 28%, and those over 0.1 eV had the right sign in 96% of pairs. Ten phonon energies were 37% too low, largely as they leave out the ions beyond the cell.", "light": "Missed. All 16 energies were too low, by 0.45 eV on average (17%; DD-r²SCAN's missed by 12% and HISS's by 11%) and by up to 1.3 in ZnO, though changes over 0.2 eV within a host all had the right sign. Ten widths in GaN were within 11% on average, but their order was unreliable.", "cross_sections": "Missed badly. 30 of 44 got a value. The 16 that release under three times their relaxation energy were off by a median factor of 10, and by up to 10⁵. The other 14 were off by a median factor of about 6,000, and by up to 10¹⁰ or more, nearly all too low, as were all 7 at attractive centres.", "barriers": "Missed. The cross-sections' own had a value for only 11, which missed by 0.02 eV on average, or as much as their size. Of the 16 classical barriers on the curves, 8 were under 0.1 eV, and the rest were 0.12 to 2.3 eV. So a high barrier or a small cross-section here doesn't show that the real capture is slow."}, "known_error": "A random sample, of 69 levels of 25 defects, was repeated in HSE06 in a cell about twice as large, at one k-point. In gaps over 2 eV the levels moved by 0.3% of the gap on average, the relaxation energies by 1.5% of their mean and the barriers by 5% of theirs. In narrower gaps those were 1.3%, 7% and 27%, the last mostly in a few cases. Cross-sections typically moved under twofold, but at worst by over 10⁵ (in Ge). By the later, fuller set of those repeats, about one in nine distances between the minima, and one in seven Huang–Rhys factors, moved by 10% or more. Searching 26 crossings in all coordinates changed their barriers by about 20% of their mean, and lowered 5 by over 0.1 eV. In a small cell, VASP's HSE06 repeated 172 sums of the two relaxation energies to 0.3% of their mean in the wider gaps, and to 0.5% in the narrower. In one more it ended in another electronic state, and was 55% higher. A barrier that rests on an extended curve is rough. Searching 61 defects again, with three times the random moves, found a lower state at 7 of their 183 stable charges (4%).", "definitions": "Q is the mass-weighted distance along the straight line from the higher charge's minimum (x = 0) to the lower's (x = 1). A charge's relaxation energy is its energy at the other's structure above its own minimum. Its phonon energy is from the cell's curvature along Q about that minimum, and its Huang–Rhys factor counts the phonons in its relaxation. A barrier on the curves is the least classical energy at which the two states meet, with the carrier at its band's edge. Tunnelling or a crossing off the line can make a real activation energy far lower, and a repulsive centre's field adds to it. Marcus's is (released − λ)²/4λ, for the mean relaxation energy λ, where the two are within twofold. A capture is inverted if it releases more than the final charge's relaxation energy. Light's energies are vertical ones, between the level and that band's edge. They're given where they lie in the gap and both charges keep the carrier on the defect, and don't show that it glows. A width is at half height, for a Gaussian. It takes one vibration along the line for all those in the cell, and so is narrower than they would give wherever soft and stiff ones both take part. A cross-section is for direct capture by many phonons alone, into one final structure, and is the coefficient over √(3kT/m), with the density-of-states mass. It leaves out capture through excited or hydrogen-like states, other vibrations, Auger capture and light, so a real one can be far larger. The carrier is taken to be in its band, though many oxides trap holes by themselves. A host's atom between the sites, with an empty site beside it, has sometimes just swung aside by about 1 Å, with its bonds whole. A small v is a vacancy.", "notes_with_values_in_HSE06_unless_they_name_another_method": ["Some of these results are doubtful; see the notes after them."], "band_gap_eV": {"HSE06": 3.02, "DD-r²SCAN": 4.08, "HISS": 4.04, "r²SCAN": 1.79}, "level_above_valence_band_eV": {"HSE06": 0.76, "DD-r²SCAN": 1.44, "HISS": 1.35}, "distance_between_the_minima_u½Å": {"HSE06": 3.4, "DD-r²SCAN": 3.53, "HISS": 3.63}, "longest_move_of_an_atom_Å": {"HSE06": 0.2, "DD-r²SCAN": 0.21, "HISS": 0.22}, "part_of_each_relaxation_energy_from_ions_beyond_the_cell_eV": 0.26, "states": [{"charge": 0, "net_spin_μB": 2, "structure_in_HSE06": "One Ga lies on a 5-fold site of Zn, with 5 O at 1.83 to 2.34 Å. A 6-fold site of In is empty, 3.53 Å from the Ga.", "relaxation_is_a_rough_one_from_an_extended_curve_in": "HSE06", "relaxation_energy_eV": {"HSE06": 1.11, "DD-r²SCAN": 1.31, "HISS": 1.44}, "phonon_energy_meV": {"HSE06": 26, "DD-r²SCAN": 26, "HISS": 27}, "Huang_Rhys_factor": {"HSE06": 37.0, "DD-r²SCAN": 44.0, "HISS": 48.0}}, {"charge": -1, "net_spin_μB": 1, "structure_in_HSE06": "One Ga lies on a 5-fold site of Zn, with 4 O at 1.81 to 1.90 Å. A 6-fold site of In is empty, 3.52 Å from the Ga.", "relaxation_energy_eV": {"HSE06": 1.33, "DD-r²SCAN": 1.46, "HISS": 1.55}, "phonon_energy_meV": {"HSE06": 31, "DD-r²SCAN": 31, "HISS": 31}, "Huang_Rhys_factor": {"HSE06": 39.0, "DD-r²SCAN": 43.0, "HISS": 45.0}}], "electron_capture": {"reaction": "Ga_Zn–v_In(0) + e⁻ → Ga_Zn–v_In(-1)", "centre": "neutral", "energy_released_eV": {"HSE06": 2.26, "DD-r²SCAN": 2.64, "HISS": 2.69}, "barrier_rests_on_an_extended_curve_in": "HSE06, DD-r²SCAN and HISS", "Marcus's_barrier_eV": {"HSE06": 0.22, "DD-r²SCAN": 0.28, "HISS": 0.24}, "emitted_light_eV": {"HSE06": 0.93, "DD-r²SCAN": 1.18, "HISS": 1.14}, "its_width_at_0_K_eV": {"DD-r²SCAN": 0.52, "HISS": 0.54}, "absorbed_light_that_frees_the_carrier_eV": {"DD-r²SCAN": 3.95}, "doubts_on_the_cross_section": "The coupling was taken at a minimum beyond the stretch over which the curves follow one orbital, so it may be another orbital's.", "direct_multiphonon_cross_section_at_300_K_cm²": {"HSE06": 1.1e-17, "DD-r²SCAN": 1e-18, "HISS": 1.5e-18}, "its_range_among_the_hybrids_in_decades": 1.0, "in_HSE06": {"coupling_eV_per_u½Å": 0.027, "coupling_taken_at": "Ga_Zn–v_In(0)", "Sommerfeld_factor_at_300_K": 1.0, "coefficient_at_300_K_cm³_per_s": 2.5e-10, "cross_section_cm²": {"150 K": 2.4e-18, "450 K": 2.7e-17}, "its_activation_energy_near_300_K_eV": 0.06}}, "hole_capture": {"reaction": "Ga_Zn–v_In(-1) + h⁺ → Ga_Zn–v_In(0)", "centre": "attractive", "energy_released_eV": {"HSE06": 0.76, "DD-r²SCAN": 1.44, "HISS": 1.35}, "barrier_rests_on_an_extended_curve_in": "HSE06 and DD-r²SCAN", "barrier_on_the_curves_eV": {"HSE06": 0.04, "DD-r²SCAN": 0.0, "HISS": 0.0}, "Marcus's_barrier_eV": {"HSE06": 0.04, "DD-r²SCAN": 0.0, "HISS": 0.0}, "emitted_light_eV": {"DD-r²SCAN": 0.13}, "absorbed_light_that_frees_the_carrier_eV": {"HSE06": 2.09, "DD-r²SCAN": 2.9, "HISS": 2.9}, "doubts_on_the_cross_section": "The coupling along the line is very weak, as it is where symmetry forbids it, so other vibrations, or a band just past the edge, may carry the capture. The coupling was taken at a minimum beyond the stretch over which the curves follow one orbital, so it may be another orbital's. An attractive centre often captures much faster through its hydrogen-like states.", "direct_multiphonon_cross_section_at_300_K_cm²": {"HSE06": 5.5e-16, "DD-r²SCAN": 2.1e-15, "HISS": 1.9e-15}, "its_range_among_the_hybrids_in_decades": 0.6, "in_HSE06": {"coupling_eV_per_u½Å": 0.0016, "coupling_taken_at": "Ga_Zn–v_In(0)", "Sommerfeld_factor_at_300_K": 18.0, "coefficient_at_300_K_cm³_per_s": 4.5e-09, "cross_section_cm²": {"150 K": 8.4e-16, "450 K": 4.2e-16}, "its_activation_energy_near_300_K_eV": -0.02}}, "agreement_between_methods": {"the_level_lies": {"in the gap's lower half": "HSE06, DD-r²SCAN and HISS"}, "the_lower_barrier_on_the_curves_is": {"the hole's": "HSE06, DD-r²SCAN and HISS"}, "the_electron's_capture_is": {"inverted": "HSE06, DD-r²SCAN and HISS"}, "the_hole's_capture_is": {"not inverted": "HSE06 and HISS", "inverted": "DD-r²SCAN"}, "range_of_λ_among_the_hybrids_as_percent_of_its_mean": 20}, "atoms_in_HSE06": {"orbital_that_takes_the_carrier": "By Löwdin's projections at x = 0.5 and one k-point, which can make like atoms differ, it has 78% on O9 (mostly p), and 2% on the half of the atoms that is furthest from the defect.", "bonds_and_near_distances_that_change_most_Å_from_0_to_-1": ["In2–O9 2.295 → 2.110", "In1–O9 2.291 → 2.107", "Ga2–O13 2.016 → 2.200", "Ga2–O9 2.024 → 1.848", "In2–O12 2.201 → 2.304", "O11–Zn1 2.443 → 2.340", "O10–O9 3.618 → 3.688", "O1–O7 3.627 → 3.683", "O9–O6 3.617 → 3.670"], "shortest_distances_between_a_vacancy's_neighbours_Å": ["O–O 3.09 → 3.11 (2.86 in the perfect crystal)", "O–O 3.12 → 3.12 (2.86 in the perfect crystal)", "O–O 3.12 → 3.15 (2.86 in the perfect crystal)", "O–O 3.14 → 3.16 (2.86 in the perfect crystal)", "O–O 3.22 → 3.23 (2.95 in the perfect crystal)", "O–O 3.23 → 3.24 (2.95 in the perfect crystal)"], "columns": "atom | place at x = 0, in Å from the defect's middle | move to x = 1, in Å | moments at x = 0 and 1, in μB | Bader charges likewise", "nearest_atoms": ["Ga1 | 0.84 0.49 1.47 | 0.00 0.00 -0.01 | 0.00 0.00 | 1.99 1.98", "O1 | 0.98 0.56 -0.34 | 0.03 0.02 0.01 | 0.01 0.00 | -1.31 -1.31", "O2 | 0.89 2.33 1.88 | -0.01 -0.01 0.01 | 0.00 0.00 | -1.35 -1.35", "O3 | 2.46 -0.40 1.86 | -0.01 0.00 0.03 | 0.00 0.00 | -1.35 -1.35", "O4 | -0.79 -0.46 1.78 | 0.00 0.00 -0.01 | 0.00 0.00 | -1.34 -1.34", "O5 | 0.91 0.52 3.81 | -0.01 0.00 0.02 | 0.00 0.00 | -1.34 -1.34", "O6 | -2.64 -1.53 -2.60 | 0.00 0.00 -0.01 | 0.87 0.88 | -0.73 -0.73", "O7 | -0.87 -2.56 -0.29 | 0.01 -0.03 0.01 | 0.01 0.01 | -1.30 -1.31", "O8 | -2.67 0.54 -0.27 | -0.01 0.00 0.00 | 0.01 0.01 | -1.31 -1.31", "O9 | 0.98 -1.51 -2.71 | 0.05 -0.03 0.02 | 0.88 0.00 | -0.75 -1.32", "O10 | -0.81 1.64 -2.67 | -0.01 0.02 -0.01 | 0.01 0.00 | -1.32 -1.32", "O11 | -0.77 -0.44 -4.72 | 0.01 0.00 -0.04 | 0.02 0.00 | -1.33 -1.33", "In1 | 0.75 -3.35 -1.36 | 0.01 0.10 -0.13 | 0.01 0.00 | 1.99 1.99", "In2 | 2.50 -0.43 -1.36 | -0.09 -0.06 -0.13 | 0.01 0.00 | 1.99 1.99", "Ga2 | 0.82 -1.42 -4.72 | 0.03 -0.02 0.20 | 0.01 0.00 | 1.99 1.99", "O12 | 4.18 0.51 -0.30 | -0.04 -0.03 -0.02 | 0.00 0.00 | -1.34 -1.34", "O13 | 0.83 -1.42 -6.74 | 0.01 -0.01 0.01 | 0.00 0.00 | -1.34 -1.34", "Zn1 | -0.87 -0.47 -7.16 | 0.03 -0.01 0.06 | 0.00 0.00 | 1.35 1.35"]}, "curves_in_HSE06": {"columns": "x | Q in u½Å | the cell's energy in eV above its own minimum, of Ga_Zn–v_In(0) | of Ga_Zn–v_In(-1). Brackets mark a point that the curve leaves out, as one charge's electrons are changing their state there or before it, and a dash one that wasn't obtained.", "points": ["-1.69 | -5.76 | 2.616 | –", "-1.25 | -4.25 | 1.405 | –", "-0.81 | -2.77 | 0.598 | –", "-0.39 | -1.33 | 0.139 | (1.453)", "0.00 | 0.00 | 0.000 | (1.069)", "0.25 | 0.85 | 0.057 | 0.644", "0.50 | 1.70 | 0.226 | 0.299", "0.75 | 2.55 | 0.489 | 0.078", "1.00 | 3.40 | (0.619) | 0.000", "1.34 | 4.56 | (0.778) | 0.159", "1.65 | 5.62 | (1.230) | 0.622", "1.95 | 6.65 | (2.015) | 1.424", "2.26 | 7.68 | (3.198) | 2.629"]}, "host_crystal": {"primitive_cell_Å": ["6.6346 0.0248 0.0275", "-1.6479 2.8543 0.0000", "1.6985 0.9806 8.6074"], "supercell_matrix": [[-2, -3, 1], [0, 3, -1], [-1, -3, -1]], "nearest_image_Å": 13.2, "means_over_directions_in_r²SCAN": {"optical_permittivity": 4.05, "static_permittivity": 11.9, "mean_longitudinal_optical_phonon_meV": 70}, "masses_of_one_band_and_valley_in_HSE06": {"electron": {"density_of_states": 0.25, "harmonic_mean": 0.25}, "hole": {"density_of_states": 2.1, "harmonic_mean": 1.7}}}, "notes_on_the_results": {"notes_with_values_in_HSE06_unless_they_name_another_method": ["Ga_Zn–v_In(0) is never the lowest charge (a negative U), by at least 0.26 eV: +1 and -1 are equal at 1.02 eV from the valence band's edge, though their lowest states and its own aren't all on one kind of site.", "The search for starts, in HSE06 or r²SCAN, met a state a little under its own lowest Ga_Zn–v_In(0), at this charge or another, in which the host had rearranged further or another defect had formed. That state wasn't taken as a start.", "In HSE06 the carrier changes its orbital on the defect between the minima. The curves keep to one orbital, so barriers beyond that change are less sure.", "In r²SCAN a carrier spread over the cell on relaxing, so there are no values."]}, "run_times": ["HSE06 relaxation and search for lower electronic states in our DFT code, 3 runs (167 atoms): 30 to 51 s each on one H100.", "HSE06 in our DFT code: both charges' relaxations, the points of both curves, and the searches for lower electronic states (167 atoms): 362 s on one H100.", "HSE06 relaxation of the perfect supercell, and band edges in the primitive cell, in our DFT code (168 atoms): 20 s on one H200.", "HSE06 electron–phonon couplings with the band edges in our DFT code (167 atoms): 127 s on one H100.", "DD-r²SCAN in our DFT code: both charges' relaxations, the points of both curves, and the searches for lower electronic states (167 atoms): 428 s on one H100.", "DD-r²SCAN relaxation of the perfect supercell, and band edges in the primitive cell, in our DFT code (168 atoms): 27 s on one H200.", "HISS in our DFT code: both charges' relaxations, the points of both curves, and the searches for lower electronic states (167 atoms): 511 s on one H100.", "HISS relaxation of the perfect supercell, and band edges in the primitive cell, in our DFT code (168 atoms): 41 s on one H200.", "r²SCAN in our DFT code: both charges' relaxations, the points of both curves, and the searches for lower electronic states (167 atoms): 1,574 s on 32 vCPUs (AMD EPYC 9755).", "r²SCAN relaxation of the perfect supercell, and band edges in the primitive cell, in our DFT code (168 atoms): 18 s on 32 vCPUs (AMD EPYC)."]}